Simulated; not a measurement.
{"formula": "MgCdZn2S4", "space_group": "I-42m", "property": "second-order optical susceptibility", "method": {"name": "r²SCAN perturbation theory to third order, for the electrons at low frequency with the ions held", "program": "The DFT code, with our own scripts for the figures over directions", "known_error": "In our tests on 17 crystals with gaps over 1.5 eV in r²SCAN, a main entry was typically 15% from the one measured with infrared light and at worst 3 times it, in NaNO₂, and small entries were far rougher."}, "notes": ["The response has local fields but no excitons, and keeps r²SCAN's own gap, which is about 2.6 eV on its k-mesh, though a mesh can miss the band edges.", "d is half of χ⁽²⁾, in Voigt's notation with x, y and z along a, b and c. Symmetry, and Kleinman's at low frequency, gives the entries that aren't listed, and all change sign in the inverted crystal.", "A powder's d is Kurtz and Perry's root mean square over orientations, which ignores phase matching. The largest d is a size, without its sign.", "Miller's ratio is the powder's d over the cube of the mean linear susceptibility.", "A direction in square brackets is a lattice vector's.", "The remaining notes are on the crystal's structure and ground state.", "The gap in r²SCAN is typically 20 to 30% too narrow, by our tests."], "structure": {"cell": {"a": 5.55, "c": 11.262}, "sites": [["Mg", "2a", 0, 0, 0], ["Cd", "2b", 0, 0, 0.5], ["Zn", "4d", 0, 0.5, 0.25], ["S", "8i", 0.2425, 0.2425, 0.1347]], "relaxed_in": "r²SCAN", "starting_structure": "a calculated one from the Alexandria database"}, "values": {"powder_d_pm_per_V": 6.62, "largest_d_with_pump_and_harmonic_polarised_alike_pm_per_V": 9.05, "light_polarised_for_that_d": "along [221]", "d_pm_per_V": {"d14": 7.84}, "refractive_indices_for_light_polarised": {"across c": 2.231, "along c": 2.227}, "miller_ratio_pm_per_V": 0.106}, "ground_state": {"method": "r²SCAN", "program": "dft", "energy_above_hull_meV_per_atom": 25, "magnetic_order": "none"}, "run_times": {"this_property": ["r²SCAN DFPT Raman tensors and χ⁽²⁾ with their ground state (8 atoms, 4×4×4 k-mesh, 6×6×6 k-mesh for the density and further k-points of its own for the field's response): 84 s on 16 vCPUs (AMD EPYC)."]}}